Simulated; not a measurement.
{"formula": "Tb2GeBr2", "space_group": "P-3m1", "property": "refractive index and optical absorption", "method": {"name": "r²SCAN+rVV10 by independent particles, moved to HSE06's gap, without excitons, local fields, phonons or spin–orbit coupling", "program": "our DFT code", "known_error": "We have no test with 4f electrons held in the core, and in our tests on 54 other crystals with direct gaps over 1.2 eV, it missed the refractive index measured below the gap by 3% on average."}, "notes": ["Local fields would lower the index and the absorption most for light polarised perpendicular to its layers. In our tests on four layered semiconductors, that index less the one within the layers was 0.2 to 0.6 too high, so a large birefringence may be half the real one, and a small one many times too small or of the wrong sign. The 4f electrons of Tb are held in the core, so every transition from or to them is missing, and the real crystal can absorb light below these onsets.", "The onsets share the error of HSE06's gap. In our tests on six semiconductors with 4f electrons in the core, HSE06's gap was narrower than the measured one, mostly an edge of absorption, by 0.35 eV on average and by up to 0.6.", "The remaining notes are on the crystal's structure and ground state.", "Tb is calculated as trivalent, with its 4f electrons held in the core, so their moment and levels are left out. Its PAW file is pslibrary's, regenerated with an added f projector that was set by agreement with VASP."], "caution": "The crystal's structure or ground state is in some doubt; see the notes after the results.", "values": {"refractive_index_at_long_wavelengths": 3.48, "electronic_permittivity": 12.1, "refractive_index_at_589_nm": 2.32, "refractive_index_at_589_nm_by_polarisation": {"across c": 2.1, "along c": 3.17}, "birefringence_at_long_wavelengths": 1.108, "birefringence_at_589_nm": 1.068, "abbe_number": null, "onset_of_direct_absorption_at_1_per_μm_eV": 0.84, "onset_above_band_gap_eV": 0.44, "onset_of_direct_absorption_at_10_per_μm_eV": 0.9, "direct_absorption_at_589_nm_per_μm": 32, "efficiency_of_an_ideal_solar_cell_0.5_μm_thick_by_direct_absorption_percent": 7.4}, "structure": {"cell": {"a": 4.125, "c": 9.795}, "sites": [["Tb", "2d", "1/3", "2/3", 0.1629], ["Ge", "1a", 0, 0, 0], ["Br", "2d", "1/3", "2/3", 0.6587]], "relaxed_in": "r²SCAN+rVV10", "starting_structure": "a calculated one from the Alexandria database"}, "ground_state": {"method": "r²SCAN+rVV10", "program": "our DFT code", "energy_above_hull_meV_per_atom": 0, "magnetic_order_without_4f_moments": "none"}, "notes_on_the_results": {"notes": ["Every transition is moved up by 0.23 eV, which makes the least direct gap 0.84 eV, as in HSE06. The band gap in HSE06 is 0.40 eV, and without phonons nothing is absorbed between the two.", "The transition across r²SCAN+rVV10's least direct gap, at M, is allowed: its Kane energy 2|p|²/m is 1.56 eV, as a mean over polarisations (2.3 across c and 0.00 along c).", "Some polarisation reaches 1 per μm at 0.84 eV, and at 1.46 eV all of them do, a spread of 0.62 eV. By axis, it is first reached at 0.84 eV across c and 1.46 eV along c.", "Up to 8 eV, the mean ε₂, smoothed by 0.1 eV, has peaks of 14 at 1.1 eV, 6.6 at 5.3 eV and 8.3 at 7.1 eV.", "Light of 589 nm lies above the direct gap, so the index there is the real part of a complex one, which we haven't tested and which can change fast with the wavelength. The mean index doesn't rise from 656 nm to 486, where it is 2.58 and 2.13, so it has no Abbe number.", "Sunlight (AM1.5G) offers 66.9 mA/cm² above the band gap of 0.40 eV, of which a film 500 nm thick on a mirror, with no reflection at its front, absorbs 52.5 by direct transitions. With only the radiative loss of a perfect absorber with that gap, a film's efficiency would be 7.4%.", "The remaining notes are on the crystal's structure and ground state.", "In r²SCAN+rVV10, a gap as narrow as this crystal's is often half the real one, or less."]}, "run_times": {"this_property": ["Our DFT code, HSE06 single point with band energies, 2 runs (5 atoms, 144 k-points): 49 s (bands at 2 k-points) and 1.9 min (bands at 6 k-points) on 16 vCPUs (Intel Xeon).", "Our DFT code, r²SCAN+rVV10 single point with independent-particle optics (5 atoms, 243 k-points, 62 bands, k·p interpolation between the k-points): 31 s on 4 vCPUs (Intel Xeon).", "Our DFT code, r²SCAN+rVV10 single point with independent-particle optics (5 atoms, 243 k-points, 1 k-point for the optics, 19 empty bands): 15 s on 4 vCPUs (Intel Xeon).", "Together these used 47 vCPU-minutes."]}}